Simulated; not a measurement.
{"series": "Ions by the loss of NO from Co(CO)2(NO)L (L neutral), in the gas", "what_changes": "the ligand L", "about": "These values are gathered from the members' own records, and the series may have further members that aren't given here. A pair of members is compared in the methods that have both. The methods disagree on it if two put it in opposite orders, each by more than any stated margin, and it's otherwise too close to tell if one is within that margin. Signs are counted likewise. A percentage is null where the mean size is within the margin. Agreement between methods doesn't show that they're right.", "quantities": [{"quantity": "the threshold at 0 K of dissociative attachment, with the electron on what is lost, in eV"}, {"quantity": "the threshold at 0 K of dissociative ionisation, in eV", "methods_and_checks": ["A threshold is the least energy that an electron has to bring for the parts at rest, with no barrier or resonance calculated, and a negative one means that the step gives out energy. Single points in PySCF, in a triple-zeta basis with diffuse functions (quadruple zeta for CCSD(T)), on ωB97X-D3(BJ) structures, with a shared spin–orbit shift and, unless the value is vertical, zero-point energy. A member may never have been made. Each ion has the lowest form that any start reached. Other isomers weren't searched for, and may lie lower. The check that follows covers only the members that are marked as within it. On 16 measured thresholds of dissociative ionisation (of halomethanes, three hydrides and three carbonyls), ωB97M-V is off by a mean of 0.25 eV (2.1%), which passes the limit of 3% that was set beforehand, as do its trends."], "members": [{"member": "e⁻ + Co(vtms)(CO)2(NO) → Co(vtms)(CO)2⁺ + NO + 2 e⁻ (L = vtms, vinyltrimethylsilane)", "note": "ωB97M-V lies 0.32 eV outside the other functionals' range for this value, so the main value is unsure. In smaller compounds of transition metals where it did so, CCSD(T) usually lay towards the others. In ωB97M-V, Co(vtms)(CO)2(NO) is a mixture of spins (⟨S²⟩ is 0.91, against 0.00 for a pure singlet), and no energy is corrected for that.", "ωB97M-V": 7.52, "PBE0-D3(BJ)": 8.01, "r²SCAN-D4": 9.21, "B2GP-PLYP-D3(BJ)": 7.84}, {"member": "e⁻ + Co(C2Me2)(CO)2(NO) → Co(C2Me2)(CO)2⁺ + NO + 2 e⁻ (L = C2Me2, 2-butyne)", "note": "ωB97M-V lies 0.31 eV outside the other functionals' range for this value, so the main value is unsure. In smaller compounds of transition metals where it did so, CCSD(T) usually lay towards the others. In ωB97M-V, Co(C2Me2)(CO)2(NO) is a mixture of spins (⟨S²⟩ is 0.96, against 0.00 for a pure singlet), and no energy is corrected for that.", "ωB97M-V": 7.34, "PBE0-D3(BJ)": 7.82, "r²SCAN-D4": 9.0, "B2GP-PLYP-D3(BJ)": 7.65}, {"member": "e⁻ + Co(CO)2(NO)(N2) → Co(CO)2(N2)⁺ + NO + 2 e⁻ (L = N2, dinitrogen)", "ωB97M-V": 8.14, "PBE0-D3(BJ)": 8.69, "r²SCAN-D4": 9.92, "B2GP-PLYP-D3(BJ)": 8.4}, {"member": "e⁻ + Co(CO)2(NO)(CNMe) → Co(CO)2(CNMe)⁺ + NO + 2 e⁻ (L = CNMe, methyl isocyanide)", "note": "ωB97M-V lies 0.32 eV outside the other functionals' range for this value, so the main value is unsure. In smaller compounds of transition metals where it did so, CCSD(T) usually lay towards the others. In ωB97M-V, Co(CO)2(NO)(CNMe) is a mixture of spins (⟨S²⟩ is 0.87, against 0.00 for a pure singlet), and no energy is corrected for that.", "ωB97M-V": 7.46, "PBE0-D3(BJ)": 8.01, "r²SCAN-D4": 9.28, "B2GP-PLYP-D3(BJ)": 7.78}, {"member": "e⁻ + Co(CO)2(NO)(PH3) → Co(CO)2(PH3)⁺ + NO + 2 e⁻ (L = PH3, phosphine)", "note": "ωB97M-V is 1.08 eV from CCSD(T) for this value, so the main value is unsure. CCSD(T) is unsure, since its triples move it by 1.26 eV for this value. Its own record has more doubts.", "ωB97M-V": 7.86, "PBE0-D3(BJ)": 8.38, "r²SCAN-D4": 9.68, "B2GP-PLYP-D3(BJ)": 8.19, "CCSD(T)": 8.94}, {"member": "e⁻ + Co(CO)2(NO)(PMe3) → Co(CO)2(PMe3)⁺ + NO + 2 e⁻ (L = PMe3, trimethylphosphine)", "note": "ωB97M-V lies 0.34 eV outside the other functionals' range for this value, so the main value is unsure. In smaller compounds of transition metals where it did so, CCSD(T) usually lay towards the others. In ωB97M-V, Co(CO)2(NO)(PMe3) is a mixture of spins (⟨S²⟩ is 0.77, against 0.00 for a pure singlet), and no energy is corrected for that.", "ωB97M-V": 7.53, "PBE0-D3(BJ)": 8.02, "r²SCAN-D4": 9.33, "B2GP-PLYP-D3(BJ)": 7.87}, {"member": "e⁻ + Co(CO)2(NO)(NH3) → Co(CO)2(NH3)⁺ + NO + 2 e⁻ (L = NH3, ammine)", "note": "ωB97M-V is 0.83 eV from CCSD(T) for this value, so the main value is unsure. CCSD(T) is unsure, since its triples move it by 1.03 eV for this value. Its own record has more doubts.", "ωB97M-V": 7.37, "PBE0-D3(BJ)": 7.83, "r²SCAN-D4": 8.92, "B2GP-PLYP-D3(BJ)": 7.5, "CCSD(T)": 8.2}, {"member": "e⁻ + Co(CO)2(NO)(NMe3) → Co(CO)2(NMe3)⁺ + NO + 2 e⁻ (L = NMe3, trimethylamine)", "note": "In ωB97M-V, Co(CO)2(NO)(NMe3) is a mixture of spins (⟨S²⟩ is 1.14, against 0.00 for a pure singlet), and no energy is corrected for that.", "ωB97M-V": 7.3, "PBE0-D3(BJ)": 7.72, "r²SCAN-D4": 8.77, "B2GP-PLYP-D3(BJ)": 7.37}, {"member": "e⁻ + Co(CO)2(NO)(py) → Co(CO)2(py)⁺ + NO + 2 e⁻ (L = py, pyridine)", "note": "In ωB97M-V, Co(CO)2(NO)(py) is a mixture of spins (⟨S²⟩ is 1.14, against 0.00 for a pure singlet), and no energy is corrected for that.", "ωB97M-V": 7.15, "PBE0-D3(BJ)": 7.57, "r²SCAN-D4": 8.64, "B2GP-PLYP-D3(BJ)": 7.21}, {"member": "e⁻ + Co(CO)2(NO)(NCMe) → Co(CO)2(NCMe)⁺ (rearranged) + NO + 2 e⁻ (L = NCMe, acetonitrile)", "note": "Co(CO)2(NCMe)⁺ has 1 stretched or broken Co–C bond (3.12 Å). So this value isn't comparable with an intact ion's. In ωB97M-V, Co(CO)2(NO)(NCMe) is a mixture of spins (⟨S²⟩ is 1.09, against 0.00 for a pure singlet), and no energy is corrected for that.", "ωB97M-V": 7.13, "PBE0-D3(BJ)": 7.6, "r²SCAN-D4": 8.7, "B2GP-PLYP-D3(BJ)": 7.31}, {"member": "e⁻ + Co(CO)2(NO)(OH2) → Co(CO)2(OH2)⁺ + NO + 2 e⁻ (L = OH2, aqua)", "note": "ωB97M-V is 0.74 eV from CCSD(T) for this value, so the main value is unsure. CCSD(T) is unsure, since its triples move it by 0.96 eV for this value. Its own record has more doubts.", "ωB97M-V": 7.51, "PBE0-D3(BJ)": 7.96, "r²SCAN-D4": 8.99, "B2GP-PLYP-D3(BJ)": 7.59, "CCSD(T)": 8.25}, {"member": "e⁻ + Co(CO)2(NO)(thf) → Co(CO)2(thf)⁺ + NO + 2 e⁻ (L = thf, tetrahydrofuran)", "note": "In ωB97M-V, Co(CO)2(NO)(thf) is a mixture of spins (⟨S²⟩ is 1.19, against 0.00 for a pure singlet), and no energy is corrected for that.", "ωB97M-V": 7.17, "PBE0-D3(BJ)": 7.59, "r²SCAN-D4": 8.59, "B2GP-PLYP-D3(BJ)": 7.19}, {"member": "e⁻ + Co(CO)2(NO)(SMe2) → Co(CO)2(SMe2)⁺ + NO + 2 e⁻ (L = SMe2, dimethyl sulfide)", "note": "In ωB97M-V, Co(CO)2(NO)(SMe2) is a mixture of spins (⟨S²⟩ is 1.04, against 0.00 for a pure singlet), and no energy is corrected for that.", "ωB97M-V": 7.55, "PBE0-D3(BJ)": 8.0, "r²SCAN-D4": 9.14, "B2GP-PLYP-D3(BJ)": 7.76}], "agreement": {"margin": 0.05, "all methods": {"on_each_member's_sign": {"agree": 13, "disagree": 0}, "on_each_pair's_order": {"agree": 61, "disagree": 3, "too_close_to_tell": 14}}, "PBE0-D3(BJ) against ωB97M-V": {"on_each_member's_sign": {"agree": 13, "disagree": 0}, "on_each_pair's_order": {"agree": 63, "disagree": 0, "too_close_to_tell": 15}, "mean_difference": 0.475, "mean_absolute_difference_as_percent_of_the_mean_size": 6.4, "mean_absolute_difference_in_changes_between_members_as_percent_of_their_mean_size": 16.6}, "r²SCAN-D4 against ωB97M-V": {"on_each_member's_sign": {"agree": 13, "disagree": 0}, "on_each_pair's_order": {"agree": 62, "disagree": 2, "too_close_to_tell": 14}, "mean_absolute_difference_as_percent_of_the_mean_size": 21.8, "mean_absolute_difference_in_changes_between_members_as_percent_of_their_mean_size": 54.1}, "B2GP-PLYP-D3(BJ) against ωB97M-V": {"on_each_member's_sign": {"agree": 13, "disagree": 0}, "on_each_pair's_order": {"agree": 64, "disagree": 1, "too_close_to_tell": 13}, "mean_difference": 0.202, "mean_absolute_difference_as_percent_of_the_mean_size": 2.7, "mean_absolute_difference_in_changes_between_members_as_percent_of_their_mean_size": 44.1}, "CCSD(T) against ωB97M-V": {"on_each_member's_sign": {"agree": 3, "disagree": 0}, "on_each_pair's_order": {"agree": 2, "disagree": 0, "too_close_to_tell": 1}, "mean_difference": 0.883, "mean_absolute_difference_as_percent_of_the_mean_size": 11.7, "mean_absolute_difference_in_changes_between_members_as_percent_of_their_mean_size": 69.4}}}, {"quantity": "the threshold at 0 K of dissociative attachment, with the electron on what remains, in eV"}]}